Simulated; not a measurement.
{"formula": "AgZn", "space_group": "Pm-3m", "property": "surface energy and work function", "of": {"face": "(1 1 1)", "termination": "half a plane of Zn, with Ag at 0.91 Å beneath it as cut"}, "method": {"name": "r²SCAN on a slab", "program": "dft", "known_error": "In our r²SCAN tests, work functions were 0.2 eV too low on average and up to 0.7 (37 faces of 16 crystals), and five elements' mean surface energies within 21% of measurement; compounds' are untested."}, "notes": ["The surface stress is rough: in our test on one face of a metal, it went from 0.8 to 1.9 N/m with the mesh and the thickness.", "The cut leaves half of one plane on each side, and a face that ends in a whole plane can have very different values.", "The cut breaks 35.1 Ag–Zn (2.72 Å), 17.6 Ag–Ag (3.14 Å) and 17.6 Zn–Zn (3.14 Å) bonds per nm², for the two new faces together.", "The slab is bare and stoichiometric. A learned potential (PET-OMat) chose its cut and starting positions, from which r²SCAN relaxed it, with its middle held. A reconstruction may have been missed, and no other thickness was tried.", "The remaining notes are on the crystal's structure and ground state.", "A real form can lie above another if it is made at high pressure or temperature. DFT can also misrank two forms, as r²SCAN puts rutile above anatase, and hcp Co above bcc."], "values": {"surface_energy_J_per_m2": 1.16, "work_function_eV": 4.33, "tensile_surface_stress_averaged_over_directions_N_per_m": 1.2, "outer_atoms_move_out_from_slab_middle_A": {"Zn": -0.34}}, "structure": {"cell": {"a": 3.141}, "sites": [["Ag", "1a", 0, 0, 0], ["Zn", "1b", 0.5, 0.5, 0.5]], "relaxed_in": "r²SCAN", "starting_structure": "a measured one from the Crystallography Open Database", "slab": {"atoms": 36, "thickness_A": 16.3, "surface_cell": {"a": 4.44, "b": 7.69, "gamma": 90.0}}}, "ground_state": {"method": "r²SCAN", "program": "dft", "energy_above_hull_meV_per_atom": 17, "magnetic_order": "none"}, "notes_on_the_results": {"notes": ["Another cut of this face gives 1.18 J/m², as the mean of its two sides.", "Another cut of this face gives 1.14 J/m².", "The remaining notes are on the crystal's structure and ground state.", "Another structure of this formula, one from the Materials Project in space group Pm, lies 8 meV per atom below the crystal."]}, "run_times": {"this_property": ["The learned potential PET-OMat, first guess at the structure, which DFT may not use (2 atoms): 11 s on 4 vCPUs (AMD EPYC).", "The learned potential PET-OMat, screening and relaxations of candidate slabs, 3 runs (at most 112 atoms): from 35 s (1 face) to 2.4 min (7 faces) on 16 vCPUs (AMD EPYC), summing to 3.7 min.", "r²SCAN relaxation in a fixed cell, 6 runs (cell with vacuum): from 13 s (10 atoms, 144 k-points, 5 steps) to 59 s (36 atoms, 45 k-points, 7 steps) on 16 vCPUs (AMD EPYC), summing to 2.9 min.", "r²SCAN single point, 5 runs (cell with vacuum): from 14 s (14 atoms, 234 k-points) to 55 s (36 atoms, 104 k-points) on 16 vCPUs (AMD EPYC), summing to 2.7 min.", "r²SCAN single point, 6 runs: from 10 s (2 atoms, 6,804 k-points) to 59 s (4 atoms, 3,744 k-points) on 4 vCPUs (AMD EPYC), summing to 2.8 min.", "Together these used 2.7 vCPU-hours.", "These runs were for 6 cuts of its faces together."]}}